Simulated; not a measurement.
{"formula": "In3GaSb4", "space_group": "P-43m", "property": "barrier to an ion's migration", "of": {"ion": "In", "charge": 3, "mechanism": "vacancy", "path": "the easiest"}, "method": {"name": "HSE06 in a supercell, on paths from nudged elastic bands in the learned potential PET-MAD", "program": "The DFT code, with UPET 0.3.1 and ASE 3.30 for the paths", "known_error": "In our tests on 21 barriers of charged defects in insulators, nearly all of them vacancies, HSE06 missed the measured one by 0.16 eV on average and was too low in 17, where r²SCAN missed by 0.13 eV; none of those had a charge of over 2, for which supercells err more."}, "notes": ["The barrier is the least energy, above the lowest form of one isolated vacancy, at which the hops that were found join into an endless path. The energy to make the vacancy, its binding to other defects, and zero-point motion are left out.", "The potential's own values and the size corrections come from structures that the learned potential PET-MAD relaxed and DFT didn't. The potential was trained on r²SCAN, and has no notion of charge.", "Each energy has its own size correction, for the strain between the defect and its periodic copies, which the potential finds in a cell of 256 atoms. By a sum over point charges, the charge's interaction with its copies makes the barrier too high by about 1.1 eV divided by the static permittivity, which wasn't calculated.", "HSE06 samples the supercell's whole zone with a mesh of 4 k-points.", "Fixed settings of the search for hops, unless a run says otherwise: BFGS relaxes the defect's forms to 0.015 eV/Å or for 150 steps, whichever comes first. A band starts with 5 to 9 images between its ends, and has springs of 1 eV/Å² and the improved tangent. FIRE moves it to 0.3 eV/Å or for 25 steps, and then, with its top image climbing and looser limits for the others, to 0.04 eV/Å or for 80 steps. A band that passes a resting place is split there. A top image that hasn't settled is then moved on its own, by BFGS. A hop is given up if its ends relax to other places, if over 0.12 eV/Å is left on its top image, or if an atom jumps over 2.2 Å between images. In a larger cell BFGS relaxes each form and saddle to 0.01 eV/Å or for 110 steps, with a saddle kept from moving along its band. Any band still running 120 minutes into the search is stopped, and so is any relaxation at 180 minutes.", "Fixed settings of DFT's correction of a hop: it takes up to 10 quasi-Newton steps, which start from the potential's force constants and move no atom over 0.2 Å. They end once the next is predicted to change the energy by under 0.02 eV, or 0.06 after the last that is allowed, and that change is added. A saddle whose first forces reach 0.15 eV/Å (rms) is also tested by a step off it, if any step is left. HSE06 takes its own such steps after the semilocal functional's, from that one's geometry and force constants wherever it has settled the cell.", "The values leave out spin–orbit coupling.", "The remaining notes are on the crystal's structure and ground state.", "With spin–orbit coupling a gap in r²SCAN+rVV10 is usually too narrow, so it needn't be nearer the real one than the gap without."], "caution": "Some of these results are doubtful; see the notes after them.", "structure": {"cell": {"a": 6.418}, "sites": [["In", "3c", 0, 0.5, 0.5], ["Ga", "1a", 0, 0, 0], ["Sb", "4e", 0.2409, 0.2409, 0.2409]], "relaxed_in": "r²SCAN+rVV10", "starting_structure": "an ordered model of a disordered alloy, made by putting other elements into a structure from the Materials Project or the Crystallography Open Database and relaxing it with the learned potential PET-OMat"}, "values": {"barrier_eV": 1.51, "path_crosses_the_crystal": "in all three directions", "hops_calculated_in_DFT": [{"between": "two In sites", "length_Å": 4.54, "direction": "along ⟨110⟩", "saddle_above_the_lowest_form_eV": 1.51}], "neighbours_of_the_moving_ion": {"at_the_limiting_saddle": "3 Sb at 2.73 to 2.98 Å, 2 more Sb at 3.29 to 3.54 Å, 1 Ga at 3.69 Å and 1 In at 3.75 Å", "nearest_other_atom_there": "Sb at 4.18 Å", "nearest_Sb_there_had_they_not_moved": "2.29 to 3.20 Å", "nearest_Sb_when_it_is_on_its_lattice_site": "4 at 2.81 Å"}, "size_correction_in_the_barrier_eV": 0.02, "by_the_learned_potential_alone": {"barrier_eV": 1.24, "energies_along_the_limiting_hop_without_size_correction_eV": [0.0, 0.16, 0.51, 0.94, 1.14, 1.2, 1.22, 1.13, 0.85, 0.22, 0.0], "limiting_hop_bows_by_Å": 0.8}}, "ground_state": {"method": "r²SCAN+rVV10", "program": "dft", "energy_above_hull_meV_per_atom": 12, "magnetic_order": "none"}, "notes_on_the_results": {"notes": ["The supercell has 64 atoms and repeats every 12.8 Å, with the crystal's lattice held. The vacancy is made by removing In³⁺, against a uniform background charge, so no polaron goes with it. A real vacancy may take a lower charge than that. The lattice is r²SCAN+rVV10's, and HSE06's own could give another barrier. Nothing is added to HSE06 for the dispersion forces that the ground state's method has. The potential has no notion of charge, so its own energies may be those of another charge.", "For comparison, r²SCAN+rVV10 by the DFT code puts the limiting saddle 1.38 eV above the same form of the vacancy, with the same correction for the cell's size, where HSE06 has 1.51.", "On the vacancy as r²SCAN+rVV10 had relaxed it, HSE06 found forces of 0.03 eV/Å (rms), so small that the gain from relaxing was only estimated. On the saddle as r²SCAN+rVV10 had relaxed it, HSE06 found forces of 0.05 eV/Å (rms), and took 1 step, which moved atoms by up to 0.16 Å.", "In the supercell the potential has 1.22 eV for the saddle that limits its own easiest path, and on the same structures, with no atom moved, a second potential, PET-OMat, has 1.10 eV.", "The search follows a limited number of forms and hops, and can miss a lower path. Of 3 candidate hops, 1 was followed to a saddle.", "The remaining notes are on the crystal's structure and ground state.", "Another structure of this formula, one from Alexandria in space group I-42m, lies 7 meV per atom below the crystal.", "In r²SCAN+rVV10, a gap as narrow as this crystal's is often half the real one, or less."]}, "run_times": {"this_property": ["HSE06 single point (8 atoms, 32 k-points): 13 s on 16 vCPUs (AMD EPYC).", "HSE06 single point, 3 runs (63 atoms, 4 k-points, charged cell): 98 s to 2.0 min each on 32 vCPUs (AMD EPYC), summing to 5.3 min.", "r²SCAN+rVV10 single point (8 atoms, 32 k-points): 6 s on 4 vCPUs (AMD EPYC).", "r²SCAN+rVV10 single point, 5 runs (63 atoms, 4 k-points, charged cell): 17 to 24 s each on 16 vCPUs (AMD EPYC), summing to 1.8 min.", "The learned potential PET-MAD, relaxations and nudged elastic bands for a vacancy's hops (63 atoms, at least 1 path, minima and saddles relaxed again with 255 atoms): 1.9 min on 16 vCPUs (AMD EPYC).", "The learned potential PET-MAD, finite-difference Hessian to precondition DFT's steps, 2 runs (63 atoms): 47 to 58 s each on 4 vCPUs (Intel Xeon).", "Together these used 4.0 vCPU-hours."]}}